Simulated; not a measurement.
{"property": "adsorption energy", "adsorbate": "XeF2", "adsorbate_name": "xenon difluoride", "adsorbate_formula": "F2Xe", "surface": "bare monoclinic HfO₂(001)", "series": ["Adsorption of fluorinating gases on bare monoclinic HfO₂(001), changing the gas", "Adsorption of XeF2 on monoclinic HfO₂(001), changing how the surface is ended"], "definition": "The energy of the slab with one adsorbate, less those of the relaxed clean slab and the free adsorbate, so that a negative one means binding. It has no zero-point, thermal or spin–orbit term.", "method": "Plane-wave PAW DFT, with a dipole correction and Gaussian smearing of 0.01 eV, extrapolated to none. r²SCAN+rVV10 relaxed the slabs at a cutoff of 570 eV with the Γ point. rev-vdW-DF2, RPBE-D3, HSE06-D3 and ωB97M-V are self-consistent single points on those structures, at 510 eV (570 for ωB97M-V). D3 is the dftd3 library's, with zero damping for RPBE and Becke–Johnson damping for HSE06. The free adsorbate is in a box, at Γ. The DFT code's cutoffs are the middle of a smooth edge, and its single points have its search for lower electronic states. The slab's runs have no spin, and that with the adsorbate was tested for a magnetic state.", "slab": "The slab was cut from the bulk crystal, with 4 trilayers, of which the lowest is held. Its back is bare and relaxed. Its cell has 64 O and 32 Hf, and one adsorbate on one side, which is 0.95 per nm².", "search": "The learned potential PET-MAD with D3 proposed poses from 80 starts and 24 further moves, and a second search proposed other sites for a product. DFT took a few steps in 10 trials, and went on to relax 5. The search was for the whole molecule, and didn't look for its reactions, whose products may lie much lower. Starts were put in contact, so a barrier may lie between the gas and a structure here.", "known_errors": "Against 25 measured energies of small molecules on bare MgO, TiO₂ and ZnO, r²SCAN+rVV10 passed our check. It missed them by 0.12 eV on average (20% of their mean), always binding too strongly, and changes between like cases by 0.08 eV (23%). The other methods' errors in the energies were 9% in rev-vdW-DF2, 17% in RPBE-D3, 24% in HSE06-D3 and 19% in ωB97M-V. None of those adsorbates had F or Xe, so this case counts as unchecked. In 76 adsorptions of molecules on silicon and, less often, its oxide and nitride, mostly weak ones, the mean differences from our values corrected to CCSD(T) were 8% (0.05 eV) for r²SCAN+rVV10, 10% for rev-vdW-DF2, 12% for ωB97M-V, 15% for RPBE-D3 and 17% for HSE06-D3. In 70 random cases, two searches that were at least as thorough as this one differed by over 0.05 eV in five (by up to 1.2 eV, or about 50%), and in a sixth only one of them found a minimum with the molecule whole. So a lower structure is missed in a few per cent or more. In 25 cases, 1.3 to 2 times the area moved the energy by 0.02 eV on average (1%), and 0.19 at most. In 27 cases on nine crystalline faces, a slab half as thick again moved it by 0.01 eV on average (1%) and 0.08 at most, but on rutile TiO₂(110) the thickness moved it by up to 0.3 eV (12%).", "notes": ["The energies here count from a higher, metastable form."], "adsorption_energy_eV": {"r²SCAN+rVV10": -0.94, "rev-vdW-DF2": -0.76, "RPBE-D3": -0.6, "HSE06-D3": -0.86, "ωB97M-V": -0.96}, "agreement": "The 5 functionals agree on the sign. They span 0.36 eV, or 38% of r²SCAN+rVV10's value.", "lower_product_from_another_start": {"about": "So in r²SCAN+rVV10 the whole adsorbate is at best metastable. The barrier to this wasn't calculated and may be high, and other products may lie lower.", "binding": "It is split into Xe (bonded to the surface's Hf) and 2 × F (bonded to the surface's Hf). Within the adsorbate 2 Xe–F bonds opened. Within the slab 1 Hf–O bond opened and 1 Hf–O and 1 O–O bonds formed.", "energy_from_the_same_zero_eV": {"r²SCAN+rVV10": -4.75, "rev-vdW-DF2": -3.96, "RPBE-D3": -3.45, "HSE06-D3": -4.66, "ωB97M-V": -5.06}}, "log10_of_the_desorption_rate_per_s": {"about": "Only an estimate, which takes the binding energy for the barrier. Its prefactor of 1e16 per second is assumed, and could be off by two or three powers of ten. Each 0.1 eV of error in the energy is about another, and r²SCAN+rVV10 mostly binds too strongly, so the true rate is probably higher, and may lie outside the range. A reaction may come first.", "150 °C": {"r²SCAN+rVV10": 5, "range_over_the_functionals": [5, 9]}, "300 °C": {"r²SCAN+rVV10": 8, "range_over_the_functionals": [8, 11]}}, "in_r²SCAN+rVV10": {"geometry": {"about": "A bond here is a distance within 0.4 Å of the sum of two covalent radii, or 0.3 Å with H.", "binding": "1 of its F is bonded to 1 Hf of the surface.", "bonds_to_the_surface": {"adsorbate F (which had bonds to 1 Xe) to surface Hf (which had bonds to 5 O)": {"ang": [2.22], "bond_index_ICOBI": [0.31]}}, "height_of_its_lowest_F_over_the_outermost_O_ang": 1.37, "its_most_changed_bonds_free_and_adsorbed_ang": {"Xe–F": [[1.993, 2.108], [1.993, 1.966]]}, "largest_move_in_the_slab_but_for_H_ang": {"O": 0.14}, "shortest_distance_to_its_periodic_images_ang": 8.03}, "parts_of_the_energy_eV": {"straining_the_slab": 0.22, "straining_the_adsorbate": 0.12, "joining_the_two_in_those_shapes": -1.28}, "rVV10's_term_within_the_whole_eV": -0.23, "bader_charges_e": {"net_on_the_adsorbate's_atoms": -0.01, "at_its_closest_bonds_before_and_after": {"adsorbate F (which had bonds to 1 Xe)": [-0.6, -0.67], "surface Hf (which had bonds to 5 O)": [2.65, 2.7]}}, "dipole_of_the_free_adsorbate_debye": 0.0, "shift_of_the_vacuum_level_on_adsorption_eV": -0.47, "vibrations": {"about": "Harmonic and unscaled. The slab is fixed. Modes against the surface are rough, and those under 100 cm⁻¹ aren't listed.", "free_per_cm": [549, 508, 209, 208], "adsorbed_per_cm": [544, 429, 304, 195, 121], "change_of_zero_point_energy_on_adsorption_eV": 0.02}, "structure": {"about": "In Å, from the slab's nearest atom, with z along the outward normal.", "cell_ang": [[10.179, 0.0, 0.0], [0.0, 10.368, 0.0], [0.0, 0.0, 31.0]], "adsorbate": ["Xe 2.19 -0.30 3.27", "F 3.48 -1.00 4.59", "F 0.74 0.56 2.01"], "nearest_atoms_of_the_slab": ["Hf 0.00 0.00 0.00", "O -1.38 1.24 0.75", "O 1.57 -1.38 0.48", "O 1.20 1.25 -0.89", "O 3.78 1.21 0.79", "Hf 2.64 2.53 -0.33", "O 1.46 3.88 0.52", "O -0.84 -1.52 -1.15", "O -1.18 1.00 -1.82", "Hf 2.72 -2.73 -0.38"]}}, "orbital_levels_from_the_vacuum_eV": {"about": "A thin slab's edges differ from a thick crystal's, and may be those of either face. An empty level within 1.2 eV of the vacuum is left out.", "r²SCAN+rVV10": {"clean_slab_over_the_whole_zone": {"highest_filled": -7.39, "lowest_empty": -3.16}, "free_adsorbate": {"highest_filled": -8.55, "lowest_empty": -3.85}, "with_the_adsorbate_on_the_mesh": {"highest_filled": -6.93, "lowest_empty": -4.88, "shares_of_those_on_the_adsorbate": [0.0, 0.94]}}, "HSE06": {"clean_slab_over_the_whole_zone": {"highest_filled": -8.09, "lowest_empty": -2.76}, "free_adsorbate": {"highest_filled": -9.5, "lowest_empty": -3.48}, "with_the_adsorbate_on_the_mesh": {"highest_filled": -7.59, "lowest_empty": -4.48, "shares_of_those_on_the_adsorbate": [0.0, 0.95]}}}, "runs_below": "They are those on the slab with its adsorbate, and any that ran out of memory. The references' had like inputs, and are left out with their warnings. The first steps were stopped after six on purpose, which the DFT code can call a failure.", "run_times": ["search for poses with the learned potential PET-MAD-S 1.6.0 and D3 (99 atoms): 881 s on 16 vCPUs (AMD EPYC).", "r²SCAN+rVV10 first steps from several poses in the DFT code, 3 runs (99 atoms): 413 to 643 s each on 8 vCPUs (Intel Xeon).", "r²SCAN+rVV10 relaxation, 4 runs (99 atoms): 40 to 178 s each on 8 vCPUs (AMD EPYC, Intel Xeon).", "relaxations with a learned potential, and not DFT (99 atoms): 24 s on one shared H100.", "r²SCAN+rVV10 forces at displaced structures, for vibrations, in the DFT code (99 atoms): 1,529 s on 8 vCPUs (Intel Xeon).", "r²SCAN+rVV10 single point, 3 runs (99 atoms): 198 to 286 s each on 8 vCPUs (AMD EPYC).", "rev-vdW-DF2 and RPBE single points, 2 runs (99 atoms): 66 to 176 s each on 8 vCPUs (Intel Xeon).", "HSE06 single point, 2 runs (99 atoms): 573 to 650 s each on 8 vCPUs (AMD EPYC, Intel Xeon).", "ωB97M-V single point (99 atoms): 2,531 s on 8 vCPUs (Intel Xeon).", "run in the DFT code that needed more memory: 1,559 s on 8 vCPUs (Intel Xeon).", "ωB97M-V single point (99 atoms): 2,466 s on 16 vCPUs (Intel Xeon)."]}